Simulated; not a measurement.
{"property": "formation energy and charge levels of a defect in a 2D semiconductor or insulator", "host": "monolayer PtSe₂ (1T)", "formula": "PtSe2", "defect": "Y on a site of Pt", "symbol": "Y_Pt", "series": ["Atoms on a site of Pt, in monolayer PtSe₂, with what is put in changing", "Monolayers with Y on the site of a cation, with the host changing"], "method": "Plane-wave PAW DFT in our DFT code, on a free-standing monolayer that repeats only in its plane, with no symmetry and no vibrations. r²SCAN+rVV10 made 57 rough relaxations in a cell of 36 sites at one k-point, from different sites, remade bonds, random moves and net spins, and from the lowest neutral shapes among 120 relaxations in a learned potential. The search had no starts from the learned potential PET-MAD. In 3,051 other cases its starts gave a neutral form over 0.1 eV (4% of a typical gap) below the other first starts' in 1.0%, and such a form of another defect in 2.4%. That test covered only neutral states. r²SCAN+rVV10 relaxed the lowest few at each charge in the main cell of 75 sites at Γ, and HSE06, which has no dispersion here, relaxed the lowest few of those, and each charge's shape at the next. r²SCAN+rVV10 also tried HSE06's lowest. rev-vdW-DF2 relaxed only r²SCAN+rVV10's lowest, or failing that HSE06's. Each of these three functionals has its own lattice, which is held. Forces were brought under 0.025 eV/Å. The charges from −2 to +2 were tried. The screened hybrid is a single point on HSE06's structure. It is r²SCAN with a share of exact exchange that follows the sheet's calculated screening, from 6% at short range to 100% at long range. Spin–orbit coupling is only in the values that name it, which are single points with any moment along the normal. Each listed charge's lowest state in the main cell was tested by our DFT code's search for lower electronic states. A charged cell is corrected to a lone defect by our own form of the dielectric-slab correction (after Komsa and others, Phys. Rev. X 4, 031044), with r²SCAN+rVV10's static polarisabilities and the far atoms' potentials.", "lab_check_and_known_error": "This kind missed its lab check for levels, sites and ionisation energies, and passed it for the type of doping. The levels were measured by tunnelling in Mo and W dichalcogenides on substrates, while these sheets are free, and are themselves uncertain by 0.1 to 0.35 eV. With spin–orbit shifts added, HSE06's one-electron levels missed 21 measured depths by 0.30 eV on average (14% of the gap, against a mark of 10%), mostly by being shallower, and ordered 87% of clearly different pairs rightly. Its charge transition levels missed 12 by 0.29 eV (15%), the screened hybrid's by 0.27 (14%), and both ordered only 55% rightly. HSE06 had the measured type of doping in 24 of 26 cases, and the site, shape or spin in 10 of 14, some of them measured on thicker crystals, and two hosts' ionisation energies missed by 3% on average. Before doubtful measurements were set aside those were 25 of 29, 10 of 15 and, for three hosts, 6%. No formation energy was checked against a measurement. In r²SCAN+rVV10, and mostly in Mo and W dichalcogenides, a cell about twice as large moved formation energies and levels by 0.02 eV on average (under 1% of the mean energy or gap), though a shallow carrier's can move by 0.2. In that functional VASP repeated 49 formation energies to 0.02 eV on average (0.7% of their mean size), and 99 levels to under 0.01 eV (0.3% of the gap). In 59 cases from across this kind, a search with three times the starts found an HSE06 state that was over 0.1 eV lower (4% of a typical gap) at 10 of 195 charges, by up to 0.85 eV, though at none in a Mo or W dichalcogenide.", "definitions": "A defect counts as named while its guests stay near their sites and no other atom leaves its own by most of a bond. Other defects of the same atoms, such as swaps, weren't searched in full. Charge transition levels are thermodynamic, between the lowest shapes and spins found at each charge, and include the weakly screened energy of charging a sheet in vacuum. Of the band gaps, only the screened hybrid's and G₀W₀'s have that energy too, so a level just beyond another method's edge (a negative depth) can be inside a free sheet's gap. The screened hybrid's depths can be a few tenths of an eV too large, as its gap is mostly wider than G₀W₀'s and lacks spin–orbit coupling. A substrate or a dielectric would narrow the gap, and make donors and acceptors shallower. A carrier spreads over the cell if its mean weight on the outer half of the atoms is over 60% of that on all. A charge that is only such a carrier isn't counted, and a method that doesn't hold a charge has no value for its levels. A defect that is positive at mid-gap acts as a donor, and one that is negative as an acceptor, while a neutral one may still be a deep trap. There two charges are given where a level lies within 0.1 eV, and a neutral defect's spread carrier counts as given up. The screening length is 2π times the in-plane polarisability. One-electron levels are Kohn–Sham eigenvalues above that method's valence band, aligned by the far atoms with no charge correction. They're among the ten bands on either side of the last filled one, less those that spread over the cell. Without spin or spin–orbit coupling each holds two electrons. HSE06's solid reservoirs have r²SCAN+rVV10's cells, which are scaled to its own minimum unless they hold layers, chains or molecules. In a limit that is rich in one of the host's elements, the monolayer sets the other's, and no further compound is considered. A method in which the monolayer is unstable against its elements has no such limits. Heights count from the bent sheet, and nearest atoms are in Å from the defect's middle, with z along the normal. Moments are Hirshfeld's. A small v is a vacancy.", "notes": ["HSE06 suits metals poorly, so its formation energies that rest on metallic Pt are less sure, though the levels don't rest on that. In HSE06, r²SCAN+rVV10 and rev-vdW-DF2 that metal has a cohesion of about 4.9, 6.1 and 5.9 eV an atom.", "Y_Pt(+1) ended with other moments in r²SCAN+rVV10 with spin–orbit coupling than it started with.", "In HSE06 the level to the charge +2 lies well inside the valence band, and isn't listed.", "At the charge -2, r²SCAN+rVV10 didn't hold a further electron at the defect.", "In HSE06 the charge +1 is stable over less than 0.15 eV, which is within the method's error."], "host_values": {"lattice_constants_Å": {"HSE06": [3.692], "r²SCAN+rVV10": [3.684], "rev-vdW-DF2": [3.719]}, "bonds_in_HSE06_Å": {"Pt–Se": [2.5]}, "band_gap_eV": {"HSE06": 1.98, "screened hybrid": 2.47, "r²SCAN+rVV10": 1.57, "rev-vdW-DF2": 1.3, "r²SCAN+rVV10 with spin–orbit coupling": 1.4, "G₀W₀ from r²SCAN, on HSE06's structure": 2.35}, "valence_band_from_the_vacuum_eV": {"HSE06": -6.13, "screened hybrid": -6.44, "r²SCAN+rVV10": -5.95, "rev-vdW-DF2": -5.86, "r²SCAN+rVV10 with spin–orbit coupling": -5.75}, "static_screening_length_in_r²SCAN+rVV10_Å": 45.9, "formation_energy_eV_per_formula_unit": {"HSE06": -1.55, "r²SCAN+rVV10": -1.06, "rev-vdW-DF2": -0.88}}, "formation_energy_when_neutral_eV": {"from hcp Y and fcc Pt": {"HSE06": -2.44, "r²SCAN+rVV10": -2.95, "rev-vdW-DF2": -2.69}, "on the two limits": "They are lower bounds, since a guest's own compounds with the host's elements may form first, which can raise them by several eV.", "Pt-rich, with Y from hcp Y": {"HSE06": -2.44, "r²SCAN+rVV10": -2.95, "rev-vdW-DF2": -2.69}, "Se-rich, with Y from hcp Y": {"HSE06": -3.99, "r²SCAN+rVV10": -4.02, "rev-vdW-DF2": -3.57}}, "charge_with_the_Fermi_level_at_mid_gap": {"HSE06": "-1", "screened hybrid": "0 or -1", "r²SCAN+rVV10": "0 or -1", "rev-vdW-DF2": "0"}, "charges_stable_within_the_gap": {"HSE06": [1, 0, -1], "screened hybrid": [1, 0, -1]}, "charge_transition_levels": [{"transition": "(+1/0)", "from_the_vacuum_eV": {"HSE06": -6.08, "screened hybrid": -6.02, "r²SCAN+rVV10": -5.93, "rev-vdW-DF2": -5.87, "r²SCAN+rVV10 with spin–orbit coupling": -5.89}, "above_the_valence_band_eV": {"HSE06": 0.06, "screened hybrid": 0.42, "r²SCAN+rVV10": 0.02, "rev-vdW-DF2": -0.01, "r²SCAN+rVV10 with spin–orbit coupling": -0.14}, "below_the_conduction_band_eV": {"HSE06": 1.92, "screened hybrid": 2.06, "r²SCAN+rVV10": 1.55, "rev-vdW-DF2": 1.31, "r²SCAN+rVV10 with spin–orbit coupling": 1.54}}, {"transition": "(0/-1)", "from_the_vacuum_eV": {"HSE06": -5.31, "screened hybrid": -5.23, "r²SCAN+rVV10": -5.12, "rev-vdW-DF2": -5.06, "r²SCAN+rVV10 with spin–orbit coupling": -5.04}, "above_the_valence_band_eV": {"HSE06": 0.82, "screened hybrid": 1.21, "r²SCAN+rVV10": 0.83, "rev-vdW-DF2": 0.8, "r²SCAN+rVV10 with spin–orbit coupling": 0.71}, "below_the_conduction_band_eV": {"HSE06": 1.16, "screened hybrid": 1.26, "r²SCAN+rVV10": 0.74, "rev-vdW-DF2": 0.5, "r²SCAN+rVV10 with spin–orbit coupling": 0.68}}], "agreement_of_the_methods": "HSE06, r²SCAN+rVV10 and rev-vdW-DF2 agree on the sign of the formation energy from the elements, and span 0.51 eV, or 17% of the largest. HSE06, screened hybrid, r²SCAN+rVV10 and rev-vdW-DF2 disagree on its charge at mid-gap, though a level lies close to there. From the vacuum, the 4 functionals' (+1/0) levels span 0.21 eV, or 11% of HSE06's gap. From the vacuum, the 4 functionals' (0/-1) levels span 0.25 eV, or 13% of HSE06's gap.", "states": [{"charge": 1, "method": "HSE06", "net_spin_μB": 2, "structure": "One Y lies on a site of Pt, with 6 Se at 2.84 Å and 6 Pt at 3.68 Å.", "largest_moments_μB": ["Se 0.20", "Se 0.20", "Se 0.20", "Se 0.19", "Se 0.19", "Se 0.19"], "Bader_charges_e": ["Y +1.91"], "one_electron_levels_in_the_gap_eV": {"HSE06": ["0.49 (×2): down, empty, 83% on Se, 15% on Pt"], "r²SCAN+rVV10 with spin–orbit coupling": ["0.02 (×2): filled", "0.16 (×2): empty"]}, "charge_correction_eV": 0.7, "nearest_atoms": ["Y 0.00 0.00 0.00", "Se 0.00 -2.40 -1.52", "Se 2.08 -1.20 1.52", "Se -2.07 -1.20 1.52", "Se -2.07 1.20 -1.52", "Se 0.00 2.40 1.52", "Se 2.08 1.20 -1.52", "Pt -1.84 3.19 0.00", "Pt -3.68 0.00 0.00", "Pt 3.69 0.00 0.00", "Pt 1.84 3.19 0.00", "Pt 1.84 -3.19 0.00", "Pt -1.84 -3.19 0.00"], "next_states_found": [{"higher_by_eV": {"HSE06": 0.06}, "net_spin_μB": 0, "structure": "One Y lies on a site of Pt, with 6 Se at 2.84 Å and 6 Pt at 3.69 Å. Its moments are opposed (a broken-symmetry state), so this isn't a true gap between multiplets."}]}, {"charge": 0, "method": "HSE06", "net_spin_μB": 1, "structure": "One Y lies on a site of Pt, with 6 Se at 2.83 (×4) and 2.84 (×2) Å and 6 Pt at 3.67 (×2), 3.70 (×2), 3.72 and 3.74 Å.", "largest_moments_μB": ["Se 0.17", "Se 0.17", "Se 0.10", "Se 0.10"], "Bader_charges_e": ["Y +1.94"], "one_electron_levels_in_the_gap_eV": {"HSE06": ["0.13: up, filled, 86% on Se, 12% on Pt", "0.23: up, filled, 85% on Se, 13% on Pt", "0.30: down, filled, 84% on Se, 14% on Pt", "0.58: down, empty, 83% on Se, 15% on Pt"], "r²SCAN+rVV10 with spin–orbit coupling": ["0.06: filled", "0.17: filled", "0.21: filled", "0.33: empty"]}, "nearest_atoms": ["Y 0.00 0.00 0.00", "Se -0.01 -2.39 -1.50", "Se 0.02 2.40 1.49", "Se 2.06 1.22 -1.50", "Se -2.06 -1.21 1.51", "Se 2.07 -1.20 1.52", "Se -2.07 1.21 -1.52", "Pt -3.67 0.00 -0.01", "Pt 3.68 0.01 0.01", "Pt 1.84 -3.20 0.02", "Pt -1.83 3.22 -0.02", "Pt -1.86 -3.23 0.01", "Pt 1.86 3.24 -0.01"]}, {"charge": -1, "method": "HSE06", "net_spin_μB": 0, "structure": "One Y lies on a site of Pt, with 6 Se at 2.82 Å and 6 Pt at 3.71 (×5) and 3.73 Å.", "Bader_charges_e": ["Y +1.97"], "one_electron_levels_in_the_gap_eV": {"HSE06": ["0.39 (×2): filled, 84% on Se, 14% on Pt"], "r²SCAN+rVV10 with spin–orbit coupling": ["0.28 (×2): filled", "0.44 (×2): filled"]}, "charge_correction_eV": 0.78, "nearest_atoms": ["Y 0.00 0.00 0.00", "Se 0.00 2.40 1.49", "Se 0.00 -2.39 -1.50", "Se -2.08 1.21 -1.49", "Se 2.07 -1.19 1.50", "Se 2.07 1.21 -1.49", "Se -2.08 -1.19 1.50", "Pt 1.85 -3.21 0.00", "Pt -1.86 -3.21 0.00", "Pt 3.71 0.01 0.00", "Pt -1.86 3.23 0.00", "Pt -3.72 0.01 0.00", "Pt 1.86 3.23 0.00"]}], "run_times": ["r²SCAN+rVV10 single point in our DFT code (36 atoms): 16 s on 4 vCPUs (AMD EPYC).", "r²SCAN+rVV10 rough relaxations of the search, up to eight in turn, in our DFT code, 13 runs (36 atoms): 46 to 1,581 s each on 4 vCPUs (AMD EPYC, AMD EPYC 9755).", "relaxations with a learned potential, and not DFT (36 atoms): 11 s on one shared H100.", "r²SCAN+rVV10 single point in our DFT code, 6 runs (75 atoms): 33 to 154 s each on 16 vCPUs (AMD EPYC, AMD EPYC 9755, Intel Xeon 6975P-C).", "r²SCAN+rVV10 relaxation in our DFT code, 7 runs (75 atoms): 81 to 806 s each on 16 vCPUs (AMD EPYC 9755, Intel Xeon 6975P-C).", "HSE06 single point in our DFT code (75 atoms): 15 s on one H200.", "HSE06 relaxation in our DFT code, 7 runs (75 atoms): 11 to 15 s each on one H100.", "HSE06 search for a lower electronic state in our DFT code, 4 runs (75 atoms): 23 to 32 s each on one H100.", "r²SCAN+rVV10 search for a lower electronic state in our DFT code, 5 runs (75 atoms): 242 to 1,296 s each on 16 vCPUs (AMD EPYC 9755, Intel Xeon 6975P-C).", "screened hybrid single point in our DFT code (75 atoms): 23 s on one H200.", "screened hybrid single point with a search for a lower electronic state in our DFT code, 4 runs (75 atoms): 39 to 99 s each on one H100.", "rev-vdW-DF2 single point in our DFT code (75 atoms): 21 s on 16 vCPUs (AMD EPYC).", "rev-vdW-DF2 relaxation with a search for a lower electronic state in our DFT code, 4 runs (75 atoms): 56 to 360 s each on 16 vCPUs (AMD EPYC 9755, Intel Xeon 6975P-C, Intel Xeon Platinum 8488C).", "r²SCAN+rVV10 spin–orbit single point in our DFT code (75 atoms): 12 s on one H100.", "r²SCAN+rVV10 spin–orbit single point with a search for a lower electronic state in our DFT code, 4 runs (75 atoms): 20 to 46 s each on one H100."]}